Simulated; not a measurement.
{"formula": "NH4MnF3", "space_group": "Pnma", "property": "Bader charges", "method": {"name": "r²SCAN+U (U = 1.7 eV on Mn), with Bader's analysis of the density", "program": "our DFT code", "known_error": "In our tests on over 100 crystals, our DFT code's and VASP's mean charges of an element differed by 0.01 e in the median, and by about 0.3 e at most, in perchlorates, where our DFT code's match a calculation with all the electrons."}, "notes": ["A Bader charge is not an oxidation state: in a salt it's usually smaller, and in an alloy it also counts how the atoms share the space.", "Our own script averages the atoms' charges, and gives any maximum of the density on a bond between two like atoms of a non-metal or metalloid to those atoms.", "The remaining notes are on the crystal's structure and ground state.", "In our tests on five chlorides and bromides, the gap in r²SCAN with a U was up to 1.5 eV too narrow. We have tested no fluoride, whose gap may be several eV too narrow.", "r²SCAN+U can choose the wrong magnetic order, or give one to a crystal that really has none."], "values": {"mean_charges_e": {"N": -1.18, "H": 0.51, "Mn": 1.65, "F": -0.83}, "mean_basin_volumes_Å3": {"N": 13.7, "H": 2.3, "Mn": 9.8, "F": 14.3}}, "structure": {"cell": {"a": 5.931, "b": 8.588, "c": 5.941}, "sites": [["N", "4c", 0.0009, 0.25, 0.502], ["H", "4c", 0.0306, 0.25, 0.6724], ["H", "4c", 0.3296, 0.25, 0.0211], ["H", "8d", 0.0709, 0.1526, 0.429], ["Mn", "4a", 0, 0, 0], ["F", "4c", 0.0192, 0.25, 0.9771], ["F", "8d", 0.2237, 0.0117, 0.2763]], "relaxed_in": "r²SCAN+U (U = 1.7 eV on Mn)", "starting_structure": "a calculated one from the Materials Project"}, "ground_state": {"method": "r²SCAN+U", "program": "our DFT code", "energy_above_hull_meV_per_atom": 0, "magnetic_order": "antiferromagnetic"}, "run_times": {"this_property": ["Our DFT code, r²SCAN+U single point with Bader charges (36 atoms, 150 k-points, spin-polarised): 48 s on 16 vCPUs (Intel Xeon)."]}}